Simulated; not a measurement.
{"formula": "ScSbSe3", "space_group": "R3m", "property": "point defect", "of": {"defect": "Sc on Sb's site"}, "method": {"name": "HSE06 supercell at one k-point, with the atoms held where r²SCAN+rVV10 left them after a search in PBEsol, and corrected for its size", "program": "VASP 6.6.1, with our DFT code for the band gap and the permittivities, and pydefect 0.10.1 for the correction"}, "notes": ["Charges from +2 to −2 were calculated, in a supercell of 50 atoms whose images lie 10.4 Å apart. There, at one mean-value k-point, away from Γ, VASP relaxed 15 defect structures with PBEsol, and then, with r²SCAN+rVV10, the best at each charge that the defect held. A relaxation stops, often at its first step in the second functional, once it is predicted to gain under 4 meV more in the first or 8 meV in the second, and that gain is counted. One that runs out of steps may have up to 50 meV left. The size correction (after Kumagai and Oba) uses a static permittivity of 12 to 53 by axis.", "VASP then ran HSE06 on one of the defect's structures and on the perfect cell, with the atoms held. Those are the states that were stable in r²SCAN or might become so, with any other spin that lay lowest in PBEsol but that neither of the two could hold, and the hybrid hasn't tested any other charge. The valence-band top is the perfect cell's highest level, moved by r²SCAN's step from its k-point to the true top, and the gap of 1.2 eV is HSE06's by our DFT code. These values leave out spin–orbit coupling, which narrows the ground state's gap by 0.26 eV.", "Where Sc has a partly filled d or f shell, its levels are less sure, since its structures and spins come from semilocal functionals, and a hybrid too can misplace such a shell.", "An electron that might trap itself beside it wasn't sought. Only the nearest neighbours are listed, so longer bonds may be left out.", "The remaining notes are on the crystal's structure and ground state.", "Without spin–orbit coupling, a narrow gap in r²SCAN+rVV10 of a compound of Sb, Te, Hg or Tl can be too wide as well as too narrow.", "With spin–orbit coupling a gap in r²SCAN+rVV10 is usually too narrow, so it needn't be nearer the real one than the gap without."], "values": {"host_band_gap_eV": 1.24, "stable_charges": [0], "transition_levels": []}, "structure": {"cell": {"a": 3.935, "c": 28.501}, "sites": [["Sc", "3a", 0, 0, 0], ["Sb", "3a", 0, 0, 0.2031], ["Se", "3a", 0, 0, 0.38], ["Se", "3a", 0, 0, 0.6077], ["Se", "3a", 0, 0, 0.8157]], "relaxed_in": "r²SCAN+rVV10", "starting_structure": "a calculated one, made by putting other elements into a structure from the Materials Project or the Crystallography Open Database and relaxing it with the learned potential PET-OMat"}, "ground_state": {"method": "r²SCAN+rVV10", "program": "our DFT code", "energy_above_hull_meV_per_atom": 41, "magnetic_order": "none"}, "notes_on_the_results": {"notes": ["The defect is neutral at every Fermi level, with no level found in the gap. No positive state was found to be stable in the gap. No negative state was found to be stable in the gap.", "Counting from the valence-band top, the study from r²SCAN+rVV10's energies, in the same gap, has no level in the gap.", "At a charge of 0, it has 6 Se at 2.74 to 2.79 Å, where Sb had 6 Se at 2.75 to 3.05 Å, and lies 0.4 Å off the site.", "The remaining notes are on the crystal's structure and ground state.", "Another structure of this formula, one from Alexandria in space group P2_1/m, lies 14 meV per atom below the crystal."], "on_the_method": {"known_error": "This sort of defect wasn't checked systematically, but donors' levels deeper than 0.1 eV were 0.3 eV from measured ones on average, and anion vacancies' 0.5 eV."}}, "run_times": {"this_property": ["Our DFT code, r²SCAN single point, 2 runs (5 atoms): 6 s (100 k-points) and 7 s (392 k-points) on 4 vCPUs (AMD EPYC).", "Our DFT code, r²SCAN single point with band energies, 4 runs (5 atoms, 100 k-points): from 7 s (bands at 60 k-points) to 9 s (bands at 19 k-points) on 4 vCPUs (AMD EPYC), summing to 31 s.", "Our DFT code, HSE06 single point with band energies (5 atoms, 121 k-points, bands at 3 k-points): 56 s on 16 vCPUs (AMD EPYC).", "Our DFT code, r²SCAN single point with band energies (5 atoms, 169 k-points, bands at 4 k-points): 7 s on 4 vCPUs (AMD EPYC).", "Our DFT code, r²SCAN DFPT Γ-point phonons, permittivity and Born charges with their ground state (5 atoms, 242 k-points, further k-points of its own for the field's response): 38 s on 16 vCPUs (AMD EPYC).", "pydefect, finite-size charge corrections, 12 runs: 2 to 4 s each on 4 vCPUs (Intel Xeon), summing to 29 s.", "Its runs, timed or not, include those on the perfect crystal, and the semilocal search for the defect's structures."]}}